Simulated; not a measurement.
{"formula": "Fe6NiIr", "space_group": "P4/mmm", "property": "plasma frequency and Fermi velocity", "method": {"name": "r²SCAN", "program": "The DFT code and BoltzTraP2 26.3.1", "known_error": "In our tests on 28 metals, its plasma frequencies missed the measured ones by 13% in the median and were mostly too high, most of all in the magnets Fe and FeSn, at 1.7 and 2.6 times the measured."}, "notes": ["BoltzTraP2 interpolated the bands from 205 irreducible k-points. The sums over the Fermi surface are at 300 K, without spin–orbit coupling. The plasma frequency is Drude's, unscreened. All electrons are taken to have one mean free path λ, which isn't calculated. Correlations that make electrons heavier are left out.", "These are the figures of the magnetic order that is given, and can change much with that order.", "The remaining notes are on the crystal's structure and ground state.", "r²SCAN puts the magnetic metals Cr, Fe and Co too low in energy beside many of their compounds, so one that has been made can seem unstable, most of all where that element is among its competing phases.", "The magnetic orders were compared without spin–orbit coupling, which is strong on Ir, and can change which is lowest.", "r²SCAN can give a metal moments that are too large, or that the real one lacks, and can choose the wrong order."], "structure": {"cell": {"a": 4.099, "c": 5.794}, "sites": [["Fe", "1a", 0, 0, 0], ["Fe", "1d", 0.5, 0.5, 0.5], ["Fe", "4i", 0, 0.5, 0.2564], ["Ni", "1b", 0, 0, 0.5], ["Ir", "1c", 0.5, 0.5, 0]], "relaxed_in": "r²SCAN", "starting_structure": "a calculated one from the Open Quantum Materials Database"}, "values": {"plasma_frequency_eV": 4.94, "rms_fermi_velocity_1e5_m_per_s": 5.51, "resistivity_times_mean_free_path_1e-16_ohm_m2": 14.7, "lowest_plasma_frequency_eV": 4.8, "highest_plasma_frequency_eV": 5.01, "resistivity_times_mean_free_path_along_best_axis_1e-16_ohm_m2": 14.2, "resistivity_times_mean_free_path_along_worst_axis_1e-16_ohm_m2": 15.8, "spin_polarisation_of_current_percent": 84}, "ground_state": {"method": "r²SCAN", "program": "dft", "energy_above_hull_meV_per_atom": 22, "magnetic_order": "ferromagnetic"}, "notes_on_the_results": {"notes": ["The plasma frequency is 5.01 eV in the ab plane and 4.80 along c, with a root mean square of 4.94.", "The resistivity times λ is 14.2 × 10⁻¹⁶ Ω m² in the ab plane and 15.8 along c, with a harmonic mean of 14.7.", "The mean plasma frequency is 4.75 eV for the majority spin and 1.38 eV for the minority spin, which add in squares. In these sums the two spins have 0.14 and 0.23 states per eV and atom, with root-mean-square velocities of 8.67 and 1.94 × 10⁵ m/s. With one relaxation time, the current's spin polarisation is 84%, in favour of the majority spin."]}, "run_times": {"this_property": ["r²SCAN single point with band energies, 3 runs (8 atoms, 864 k-points, spin-polarised): from 13 s (bands at 84 k-points) to 24 s (bands at 320 k-points) on 16 vCPUs (AMD EPYC), summing to 51 s.", "BoltzTraP2, band interpolation and Boltzmann transport, 2 runs (8 atoms, 19 bands): 29 s (84 irreducible k-points) and 29 s (205 irreducible k-points) on 4 vCPUs (AMD EPYC).", "Together these used 17 vCPU-minutes."]}}